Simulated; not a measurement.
{"material": "amorphous Hf₉₃Ge₇ oxide", "nominal_atomic_percent": {"Ge": 2.33, "Hf": 31.0, "O": 66.67}, "how_its_cells_were_made": "The learned potential PET-MAD-S 1.6 cooled 6 melts of about 100 atoms (starting temperature 4200 to 4500 K) at 92 to 99 K/ps, with its pressure corrected to DFT's, to 45% of their starting temperature, and then to 300 K in a few ps. VASP, in r²SCAN+rVV10 without spin, then relaxed each glass's atoms and volume at 0 K. Springs kept the hot anions from pairing. So fast a quench leaves more disorder than a real glass has, and the composition may really crystallise or unmix.", "cell": "Number 3 of 6. One cell's values scatter about the glass's.", "atoms_in_the_cell": {"Ge": 2, "Hf": 31, "O": 66}, "structure": {"method": "A learned potential's quench, last relaxed in r²SCAN+rVV10 by our DFT code.", "cubic_cell_side_angstrom": 10.524, "positions_angstrom": {"Ge": [[1.7, 8.04, 9.93], [4.18, 3.14, 9.24]], "Hf": [[6.21, 8.35, 0.63], [9.95, 2.03, 5.93], [8.13, 4.95, 6.08], [6.8, 5.27, 9.17], [0.63, 3.91, 3.57], [1.36, 1.54, 9.62], [9.4, 10.08, 9.07], [8.07, 2.82, 3.29], [7.5, 2.19, 8.05], [6.41, 1.09, 0.94], [5.91, 7.95, 6.09], [1.53, 9.32, 6.73], [0.79, 7.67, 2.72], [2.2, 6.41, 5.29], [4.3, 2.5, 3.17], [3.37, 10.15, 0.85], [9.02, 2.56, 0.35], [4.7, 4.36, 6.32], [3.94, 6.95, 8.58], [1.4, 4.84, 0.36], [5.75, 5.57, 3.31], [0.74, 4.36, 7.58], [9.04, 8.38, 5.35], [1.18, 0.75, 3.03], [8.67, 5.98, 1.74], [3.99, 8.7, 3.72], [4.66, 0.04, 8.35], [6.77, 0.39, 5.23], [9.6, 6.86, 8.53], [8.66, 9.65, 2.18], [2.58, 1.91, 6.05]], "O": [[6.61, 3.98, 7.38], [1.06, 3.49, 5.61], [2.63, 7.28, 3.38], [0.88, 10.33, 8.49], [5.12, 6.28, 7.01], [8.36, 6.14, 10.29], [6.26, 1.7, 3.51], [6.67, 9.87, 2.08], [3.32, 8.86, 9.67], [6.12, 0.91, 7.17], [4.74, 4.82, 9.13], [9.27, 3.49, 7.25], [0.39, 5.55, 9.15], [0.95, 0.57, 5.54], [5.57, 2.13, 9.49], [10.14, 0.83, 10.39], [1.78, 8.65, 1.1], [5.39, 7.32, 4.23], [3.74, 5.23, 4.75], [10.14, 5.88, 6.73], [4.74, 4.18, 2.38], [0.24, 3.28, 10.07], [9.71, 8.61, 7.35], [0.58, 8.25, 5.11], [7.97, 3.63, 9.5], [7.8, 1.04, 9.75], [5.2, 9.72, 5.03], [6.32, 4.61, 5.03], [7.41, 9.23, 6.37], [3.27, 0.88, 9.59], [8.38, 9.97, 4.24], [2.57, 6.41, 10.18], [9.21, 4.06, 4.65], [5.68, 7.03, 9.72], [3.82, 2.84, 7.53], [4.49, 1.28, 1.56], [8.59, 1.14, 1.93], [6.71, 6.81, 1.85], [7.78, 6.86, 5.33], [9.06, 0.88, 7.48], [9.13, 7.64, 2.92], [3.13, 0.15, 6.91], [1.19, 2.32, 7.66], [2.32, 2.28, 3.85], [7.55, 4.79, 2.92], [5.45, 10.09, 10.25], [7.79, 6.28, 7.8], [10.16, 1.99, 3.76], [8.18, 9.05, 0.19], [3.1, 8.18, 5.72], [0.1, 9.64, 2.75], [2.57, 5.31, 7.11], [2.63, 3.38, 9.97], [4.48, 8.62, 1.74], [1.9, 7.76, 8.03], [10.44, 8.25, 9.81], [1.9, 4.11, 2.09], [2.91, 10.27, 3.16], [9.61, 3.87, 1.93], [1.76, 1.02, 1.17], [0.7, 5.85, 4.03], [7.96, 2.05, 5.41], [4.96, 8.68, 7.75], [4.38, 2.55, 5.22], [7.16, 2.92, 1.29], [0.22, 6.27, 1.36]]}}, "density": {"method": "The volume that VASP's r²SCAN+rVV10 gave after the learned potential's quench.", "known_error": "It was 4% from the measured density (root mean square) in 45 oxide glasses and dense films.", "g_per_cm3": 9.59}, "thermal_conductivity": {"method": "Calculated by the harmonic theory of Allen and Feldman, in r²SCAN+rVV10 without spin, by our plane-wave PAW DFT code. That relaxed the cell's atoms again at its volume, to 0.003 eV/Å, and found its force constants by perturbation theory, at 500 eV and Γ. They were interpolated to 4×4×4 wavevectors, with the long-ranged forces of the Born charges. A mode's diffusivity sums its couplings to the others by the heat flux, and we gave that sum's delta function a Gaussian's standard deviation of 1.2 meV, which is four spacings of the lower half of the modes. The modes have Bose–Einstein statistics, and the structure is frozen at every temperature. Anharmonicity, the long free paths of sound waves, any electrons' heat and a film's interfaces are left out.", "known_error": "It usually reads low, and it failed its check on films. For about 55 bulk oxide glasses at room temperature, it gave a median 0.8 of the measured value, and 0.65 to 1.1 for eight in ten. About a quarter of those were measured as diffusivities, which we multiplied by our own heat capacities. For 19 oxide and nitride films the median was 0.8 too, but that range was 0.5 to 1.6, and it predicted the changes between one laboratory's films no better than assuming none. In–Zn and In–Ga–Zn oxides read 0.45 to 0.75, and no oxide of Hf or Zr could be checked. Other temperatures are nearly unchecked, and the cold values can be much lower still, as Si₃N₄'s was at 100 K.", "at_300_k_w_per_m_k": 0.869, "along_x_y_and_z_at_300_k_w_per_m_k": [0.866, 0.902, 0.84], "by_temperature_w_per_m_k": {"100 K": 0.42, "150 K": 0.585, "200 K": 0.711, "250 K": 0.803, "300 K": 0.869, "400 K": 0.953, "500 K": 1.0, "600 K": 1.03}}, "dielectric_response": {"method": "Perturbation theory in r²SCAN+rVV10 by our DFT code, on a shifted 2×2×2 mesh, with the ions' part from the harmonic modes at Γ. One soft mode can dominate that part in a cell.", "known_error": "These weren't themselves checked against measurements. In 356 oxide cells both constants were a median 2% above those of a method in VASP, whose static constant erred by about 25% against measured oxides. That one was 1.6 to 1.8 times too high for five of nine films with much La or Zr, and only 0.4 to 0.6 of the four highest measured constants, those of Nb₂O₅, SrTa₂O₆, LaLuO₃ and a bismuth borate.", "electronic_dielectric_constant": 4.49, "static_dielectric_constant": 20.2, "mean_born_charges_e": {"Ge": 3.83, "Hf": 5.02, "O": -2.47}}, "run_times": ["r²SCAN+rVV10 relaxation, perturbation theory with a field and Allen–Feldman sums in our DFT code (99 atoms): 808 s on 16 vCPUs (AMD EPYC)."]}